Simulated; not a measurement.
{"formula": "Li5Ni4CoO10", "space_group": "C2/m", "property": "magnetic ground state among collinear orders", "method": {"name": "r²SCAN+U (U = 2.4 eV on Ni and 2.3 eV on Co)", "program": "dft", "known_error": "On oxides and halides with a U in our tests, it told rightly whether a magnet has a net moment or is an antiferromagnet in 158 of 184, missed measured ordered moments by 0.3 μB on average, and gave an order to 10 of 11 that really have none. Its competing phases and elements may have used any of our builds. Put on one zero, their energies agreed within 0.13 meV per atom in nine of ten, but about one magnetic run in fifty ended in another state."}, "notes": ["The moments are spins alone, and a site's is that within a sphere whose radius is about 0.4 of its atom's shortest bond.", "A label such as Ni1 counts that element's sites, in the structure's order.", "The polarisation is averaged over about 0.1 eV."], "caution": "Some of these results are doubtful; see the notes after them.", "values": {"magnetic_order": "ferromagnetic", "kind_of_order_is_decided_in_this_method": false, "net_moment_μB_per_formula_unit": 4.0, "magnetisation_T": 0.28, "site_moments_μB": {"Ni1": 1.25, "Ni2": 0.88, "Co": -0.07, "O1": 0.05, "O2": 0.05, "O3": -0.05, "O4": -0.12, "O5": -0.1}, "spin_polarisation_at_fermi_level_percent": 100, "whole_band_gap_of_the_insulating_spin_eV": 2.5, "list_of_orders": [{"order": "parallel spins (0.8 μB on Co)", "energy_meV_per_magnetic_atom": 0}, {"order": "spins opposed in all of the Ni2–Ni2 pairs at 2.84 Å, all of the Ni1–Ni2 pairs at 2.87 Å, all of the Co–Ni1 pairs at 2.90 Å and all at 4.95 Å (0.2 μB on Co)", "energy_meV_per_magnetic_atom": 3.4}, {"order": "spins opposed in none of the Ni2–Ni2 pairs at 2.84 Å, all of the Ni1–Ni2 pairs at 2.87 Å, all of the Co–Ni1 pairs at 2.90 Å and all at 4.95 Å (0.2 μB on Co)", "energy_meV_per_magnetic_atom": 7.5}]}, "structure": {"cell": {"a": 23.384, "b": 2.844, "c": 5, "beta": 93.9}, "sites": [["Li", "2a", 0, 0, 0], ["Li", "4i", 0.1996, 0, 0.404], ["Li", "4i", 0.4029, 0, 0.7982], ["Ni", "4i", 0.0998, 0, 0.7064], ["Ni", "4i", 0.3004, 0, 0.0842], ["Co", "2d", 0, 0.5, 0.5], ["O", "4i", 0.0457, 0, 0.3635], ["O", "4i", 0.153, 0, 0.0565], ["O", "4i", 0.2493, 0, 0.7781], ["O", "4i", 0.349, 0, 0.3986], ["O", "4i", 0.4497, 0, 0.1835]], "relaxed_in": "r²SCAN+U (U = 2.4 eV on Ni and 2.3 eV on Co)", "starting_structure": "a calculated one from the Alexandria database"}, "ground_state": {"method": "r²SCAN+U", "program": "dft", "energy_above_hull_meV_per_atom": 24}, "notes_on_the_results": {"notes": ["By their coarse meshes of k-points, the list's energies can be several meV off.", "The magnetic order is undecided, since the lowest states are too close to rank with confidence. The values are for one of them.", "This is the lowest state found from 31 collinear starts. The list's distances and energies, per Ni, are from rougher runs with fewer k-points, on the structure to which parallel spins first relaxed. The list leaves out further states, from +9.7 up.", "The electrons with a U may settle in several states, and this is the lowest that a search found in this cell. A run that starts from free atoms' orbitals, with high parallel spins, ends instead in another metallic state with moments of 2.4 μB. That lies 31 meV per atom above the lowest state that a search of the orbitals finds, with both on a starting guess that a learned potential had relaxed and DFT hadn't.", "It is a half-metal, with its gap in the minority spin.", "The crystal comes out as a metal with its U, which suits insulators: a U favours moments, and an order of charges or orbitals that would open a gap can be missed."]}}